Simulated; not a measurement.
{"formula": "LiTa3O8", "space_group": "P2_1/c", "property": "Seebeck coefficient against doping and temperature", "of": {"carriers": "electrons"}, "method": {"name": "Boltzmann equation at a constant relaxation time, on r²SCAN's bands with spin–orbit coupling", "program": "The DFT code and BoltzTraP2 26.3.1", "known_error": "In our only tests with gaps over 1 eV in r²SCAN, on three oxides and TiCoSb, whose gaps reach 2.2 eV, it fell short of all 14 measured coefficients, typically by a third. Our checks add no k-points between the lines that a note describes, so a value can occasionally be off by several times what they show, above all where many bands cross near an edge, as in a supercell."}, "notes": ["Each mass is that of one parabolic band with as many electrons and the same conductivity or Seebeck coefficient.", "The values without an axis are for grains of all orientations side by side. In so low a symmetry the axes are the conductivity's principal ones, which are found anew at each doping and temperature.", "While one sign of carrier conducts, the coefficient depends on how the relaxation time changes with energy, and not on its length. The second set of values has scattering in proportion to the density of states, which in doped crystals missed measurements by more, nearly always falling short, and sometimes had the wrong sign.", "Doping only moves the Fermi level in the static crystal's bands, which is crude at 10²¹ per cm³. Phonon drag and polarons are left out, and whether the crystal can be so doped or so heated isn't calculated.", "The remaining notes are on the crystal's structure and ground state.", "In a wide-gap oxide of Ti, V, Nb, Ta, Mo or W, the gap in r²SCAN is typically 0 to 15% below the measured edge of absorption, by our tests."], "caution": "Some of these results are doubtful; see the notes after them.", "values": {"net_doping_per_cm3": [1e+18, 1e+19, 1e+20, 1e+21], "seebeck_coefficient_microvolt_per_K": {"300 K": [-671, -473, -278, -106], "600 K": [-754, -555, -358, -167], "900 K": [-793, -594, -396, -201]}, "seebeck_coefficient_with_scattering_by_density_of_states_microvolt_per_K": {"300 K": [-610, -412, -219, -62], "600 K": [-711, -512, -316, -134], "900 K": [-765, -567, -369, -180]}, "seebeck_coefficient_by_axis_microvolt_per_K": {"best conducting": {"300 K": [-679, -481, -285, -103], "600 K": [-747, -548, -350, -155], "900 K": [-779, -581, -383, -184]}, "second": {"300 K": [-663, -465, -269, -93], "600 K": [-744, -546, -348, -159], "900 K": [null, null, null, null]}, "third": {"300 K": [-646, -449, -259, null], "600 K": [null, null, null, null], "900 K": [null, null, null, -199]}}, "conductivity_over_relaxation_time_1e18_per_ohm_m_s": {"300 K": [0.0059, 0.059, 0.56, 4.1], "600 K": [0.0036, 0.036, 0.36, 3.0], "900 K": [0.0027, 0.027, 0.27, 2.4]}, "conductivity_over_relaxation_time_by_axis_1e18_per_ohm_m_s": {"best conducting": {"300 K": [0.011, 0.11, 1.1, 8.1], "600 K": [0.0068, 0.068, 0.67, 5.6], "900 K": [0.0048, 0.048, 0.48, 4.2]}, "second": {"300 K": [0.004, 0.04, 0.38, 2.6], "600 K": [0.0023, 0.023, 0.23, 1.9], "900 K": [0.0017, 0.017, null, null]}, "third": {"300 K": [0.0027, 0.027, 0.24, null], "600 K": [null, null, null, null], "900 K": [0.0016, 0.016, 0.16, 1.5]}}, "fermi_level_above_the_conduction_band_bottom_eV": {"300 K": [-0.15, -0.09, -0.02, 0.05], "600 K": [-0.35, -0.24, -0.11, 0.02], "900 K": [-0.58, -0.4, -0.22, -0.03]}, "conductivity_mass_in_electron_masses": {"300 K": [4.8, 4.8, 5.0, 6.9], "600 K": [7.8, 7.8, 7.9, 9.3], "900 K": [10, 10, 10, 12]}, "seebeck_mass_in_electron_masses": {"300 K": [3.9, 3.9, 4.0, 3.9], "600 K": [3.7, 3.7, 3.7, 3.6], "900 K": [3.4, 3.4, 3.4, 3.2]}, "highest_power_factor_over_relaxation_time_1e10_W_per_m_K2_s": {"300 K": 5.6, "600 K": 8.5, "900 K": 9.8}, "doping_at_that_power_factor_per_cm3": {"300 K": 4e+20, "600 K": 8e+20, "900 K": 1e+21}, "seebeck_coefficient_at_that_power_factor_microvolt_per_K": {"300 K": -175, "600 K": -185, "900 K": -201}, "gap_of_these_bands_eV": 4.13}, "structure": {"cell": {"a": 7.463, "b": 5.045, "c": 15.269, "beta": 107.26}, "sites": [["Li", "4e", 0.237, 0.2438, 0.0786], ["Ta", "4e", 0.0105, 0.7405, 0.1627], ["Ta", "4e", 0.2517, 0.7431, 0.4225], ["Ta", "4e", 0.498, 0.7387, 0.1666], ["O", "4e", 0.0005, 0.0634, 0.0983], ["O", "4e", 0.0854, 0.5882, 0.7844], ["O", "4e", 0.1477, 0.0652, 0.4513], ["O", "4e", 0.2345, 0.6003, 0.1545], ["O", "4e", 0.2769, 0.085, 0.8455], ["O", "4e", 0.3544, 0.6059, 0.5392], ["O", "4e", 0.4182, 0.0669, 0.2182], ["O", "4e", 0.4605, 0.5785, 0.8985]], "relaxed_in": "r²SCAN", "starting_structure": "a calculated one from the Materials Cloud three-dimensional crystals database, as copied in the data set Massive Atomic Diversity"}, "ground_state": {"method": "r²SCAN", "program": "dft", "energy_above_hull_meV_per_atom": 0, "magnetic_order": "none"}, "notes_on_the_results": {"notes": ["The bands have a gap of 4.13 eV, against a gap of 4.17 eV without spin–orbit coupling.", "The sums count the calculated bands' states within 1.2 eV of the band edges, with BoltzTraP2's limit on the Fermi function's argument (fd._FD_XMAX) set to 60. For the second set, our script finds the mean squared velocity at each energy in bins of 0.005 meV, on up to eight randomly shifted k-meshes.", "BoltzTraP2 interpolated the bands from 394 k-points that symmetry leaves distinct, and misses further points near the edges by about 3 meV. The crystal's lattice planes lie up to 14.6 Å apart, so each k-point near a band edge was put on a line of 16 across the zone, at right angles to those planes. As a check, the sums were repeated with lines of half as many, and with a Fourier series that is smoother from one line to the next, each time with other random shifts. That changes the given tables of Seebeck coefficients and conductivities by 5% or less, with a coefficient's size taken as at least 86 μV/K and at most 500. Any that it changes by over 5%, or doesn't give, is null, as is an axis's coefficient wherever its conductivity is. So is any mass or power factor that rests on one, or itself changes by over 10%, or whose best doping isn't settled.", "The highest power factor is sought among the dopings of 10¹⁷ to 10²¹ per cm³ that give the coefficient the carriers' own sign, and leave the Fermi level within 0.5 eV of the gap. At 900 K it is still rising at one of those limits."]}, "run_times": {"this_property": ["r²SCAN+SOC single point with band energies, 2 runs (48 atoms, 18 k-points): 59 s (bands at 28 k-points) and 2.0 min (bands at 77 k-points) on 16 vCPUs (AMD EPYC).", "r²SCAN+SOC single point with band energies, 4 runs (48 atoms, 18 k-points): from 98 s (bands at 84 k-points) to 31 min (bands at 83 k-points) on 16 vCPUs (Intel Xeon), summing to 44 min.", "BoltzTraP2, band interpolation and Boltzmann transport, 3 runs (48 atoms, 44 bands): from 45 s (202 irreducible k-points) to 63 s (394 irreducible k-points) on 4 vCPUs (AMD EPYC), summing to 2.7 min.", "Together these used 13 vCPU-hours."]}}